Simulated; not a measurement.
{"title": "On CoCl₂(10-14) with one added CoCl₂ unit, one Co atom takes 1 py", "sort": "ligand addition", "process": "A model of a step in thermal atomic layer etching. Materials and reagents are varied systematically, so this pair needn't be a known or workable etch.", "surface": "CoCl₂(10-14) with one added CoCl₂ unit. The reacting atom is the added Co. As prepared it has 4 Cl as neighbours, of which 1 Cl is terminal. But the starting surface here is a rebuilt form that a search found, 0.15 eV below the prepared one in r²SCAN+rVV10, in which the Co atom has moved 2.9 Å and has 4 Cl as neighbours.", "notation": "Each energy is that of its equation's right side less the left, so it's negative where energy is released. What isn't in square brackets is a gas. py is pyridine.", "series": [{"series": "On chlorides, heavier halides and chlorinated surfaces, a metal atom takes 1 py", "what_changes": "the surface", "here": "CoCl₂(10-14) with one added CoCl₂ unit"}, {"series": "On CoCl₂(10-14) with one added CoCl₂ unit, one Co atom takes 1 of a neutral base", "what_changes": "the ligand", "here": "py"}, {"series": "On CoCl₂(10-14) with one added CoCl₂ unit, one Co atom takes one py after another", "what_changes": "their number", "here": 1}], "method": {"slab": "The slab was cut from the crystal, at r²SCAN+rVV10's lattice, as a stoichiometric and nonpolar one whose ending the learned potential PET-MAD chose. Both its sides were relaxed in r²SCAN+rVV10 before its lowest atoms were held. One formula unit was then put on top, in the lowest place that the potential found, as a model of a rough surface. Its ions start in high spin, all parallel. The searches for lower electronic states keep that order, and no Hubbard U is used. For this record DFT relaxed all but the 18 held atoms of the slab's 75 (Co₂₅Cl₅₀), in a periodic cell of 12.70 by 12.70 Å at 67° (1.49 nm²) that is 30 Å high.", "dft": "Plane-wave PAW DFT in our DFT code, with a cutoff of 570 eV (around which the plane waves fade out), the Γ point alone, Gaussian smearing of 0.02 eV and a dipole correction. Each gas is one molecule in a box, at the same cutoff. Structures were converged on r²SCAN+rVV10's own forces, to 0.03 eV/Å unless a doubt says otherwise, by our optimiser, in which a learned potential only chooses the next point. Each energy is then a single point with a search for lower electronic states, magnetic ones included. The values in HSE06-D3(BJ), rev-vdW-DF2, RPBE and ωB97M-V are such single points on r²SCAN+rVV10's structures, and not those methods' own minima or saddles. RPBE has no dispersion term, so can put a state that dispersion binds, as it does a large adsorbed molecule, far too high.", "search": "Each changed surface was searched with the potential PET-MAD-S 1.6, learned from r²SCAN without spin, with D3(BJ) added, in 288 to 480 relaxations from random starts, short hot dynamics, ligands placed anew and hops of anions. That potential was shown Mg in place of Co, and Zn for the reacting atom. The lowest forms were then annealed and ranked again by a second learned potential, for further starts. Only forms in which every ligand is whole and bonded to the reacting atom, and no other metal atom has moved by over 1.6 Å, were counted. Those counts include a deeper search, from new starts and with more moves of anions, for the surface without its Co atom and 2 Cl. The vacancy was also searched without the limit on moves, which gained 0.1 eV at most. More starts were then made from these states' forms and their relatives' (with other ligands, or more or fewer, on this slab or a like one), and most were first relaxed and ranked with a second learned potential. Such a start led DFT to the given form of [the starting surface]. This record's counts and times leave out that ranking, and the starts that weren't kept. Molecules' shapes and spins were searched with the learned potential OrbMol-v2. DFT relaxed the lowest one or few of each, and its own lowest is given. A lower form may exist.", "crystal": "The bulk crystal is CoCl₂ in the space group R-3m, relaxed in r²SCAN+rVV10, with a 7×7×7 mesh of k-points. It starts as a ferromagnet, and its largest moment in μB ends at 2.7 in HSE06-D3(BJ), 2.5 in RPBE, 2.5 in rev-vdW-DF2, 2.6 in r²SCAN+rVV10 and 2.7 in ωB97M-V."}, "known_errors": ["This sort of step hasn't been checked against measurements on surfaces.", "A search with twice the effort and another seed led DFT to a form of one of the changed surfaces over 0.1 eV lower in 11 of 46 repeated cases (by up to 1.33 eV). Those repeats were made without any deeper search. On halides, slabs with 1.5 to 2.1 times the atoms changed 12 cases' energies by 0.076 eV on average (2.1% of their mean size), and by at most 0.22. VASP, on the same structures and where it found the same total moments, changed 26 cases' energies by 0.035 eV on average (1.3% of their mean size), and by at most 0.18. A finer k-mesh changed 24 cases' energies by 0.007 eV on average (0.2% of their mean size), and by at most 0.08.", "With two or more ligands on the atom, one search alone can miss a far lower form. ", "Molecules and crystals passed our check of the changes between like cases, against measured or tabulated enthalpies, which include the vibrations that these energies lack. r²SCAN+rVV10's mean errors, with their shares of the enthalpies' mean size, were 0.17 eV (5%) for 19 sublimations of halides, 0.10 eV (9%) for 13 gaseous dimers and adducts, 0.31 eV (33%) for 9 gas reactions that each exchange two to four F for Cl (half of it from InF₃ alone) and 0.33 eV (35%) for 4 reactions that form gaseous acetylacetonates. In the first two groups its values mostly lie above the enthalpies. On r²SCAN+rVV10's structures the four shares were 4, 8, 50 and 52% in HSE06-D3(BJ); 11, 10, 39 and 46% in rev-vdW-DF2; 43, 42, 41 and 53% in RPBE; 4, 5, 35 and 24% in ωB97M-V.", "Energies are electronic ones, extrapolated to no smearing, with no zero-point, thermal or entropy terms and no spin–orbit coupling. They hold for this slab and coverage, and the slab's size wasn't varied for this case.", "These are differences between minima. No barrier was calculated, nor any decomposition of the ligands, and each gas is the one written molecule, though some would condense or form larger ones."], "values": [{"quantity": "energy to take up the last ligand", "definition": "[the starting surface] + pyridine → [the surface with 1 py on its Co atom]", "eV": {"r²SCAN+rVV10": -2.03, "HSE06-D3(BJ)": -2.13, "rev-vdW-DF2": -1.76, "RPBE": -0.97, "ωB97M-V": -2.21}, "agreement": "The 4 methods with dispersion agree on the sign, and span 0.45 eV, or 22% of r²SCAN+rVV10's value. RPBE, without dispersion, has the same sign as r²SCAN+rVV10."}, {"quantity": "energy for the atom to leave with its ligands", "definition": "[the surface with 1 py on its Co atom] → [the surface without its Co atom and 2 Cl] + CoCl₂(py)", "eV": {"r²SCAN+rVV10": 2.17, "HSE06-D3(BJ)": 2.13, "rev-vdW-DF2": 1.87, "RPBE": 0.37, "ωB97M-V": 2.2}, "agreement": "The 4 methods with dispersion agree on the sign, and span 0.33 eV, or 15% of r²SCAN+rVV10's value. RPBE, without dispersion, has the same sign as r²SCAN+rVV10."}, {"quantity": "energy for the atom to leave as its plain halide", "definition": "[the starting surface] → [the surface without its Co atom and 2 Cl] + CoCl₂", "eV": {"r²SCAN+rVV10": 1.56, "HSE06-D3(BJ)": 1.38, "rev-vdW-DF2": 1.44, "RPBE": 0.37, "ωB97M-V": 1.33}, "agreement": "The 4 methods with dispersion agree on the sign, and span 0.23 eV, or 15% of r²SCAN+rVV10's value. RPBE, without dispersion, has the same sign as r²SCAN+rVV10."}, {"quantity": "energy of the whole removal from this site", "definition": "[the starting surface] + pyridine → [the surface without its Co atom and 2 Cl] + CoCl₂(py)", "eV": {"r²SCAN+rVV10": 0.14, "HSE06-D3(BJ)": 0.0, "rev-vdW-DF2": 0.12, "RPBE": -0.61, "ωB97M-V": -0.01}, "agreement": "The 4 methods with dispersion lie on both sides of zero, and span 0.15 eV, or 107% of r²SCAN+rVV10's value. RPBE, without dispersion, has the opposite sign to r²SCAN+rVV10."}, {"quantity": "energy of the whole removal from the bulk crystal", "definition": "[one Co atom's share of the bulk crystal] + pyridine → CoCl₂(py)", "eV": {"r²SCAN+rVV10": 0.88, "HSE06-D3(BJ)": 0.97, "rev-vdW-DF2": 0.57, "RPBE": -0.21, "ωB97M-V": 1.03}, "agreement": "The 4 methods with dispersion agree on the sign, and span 0.46 eV, or 52% of r²SCAN+rVV10's value. RPBE, without dispersion, has the opposite sign to r²SCAN+rVV10."}], "notes": ["In rev-vdW-DF2 a slab has next to no gap where r²SCAN+rVV10 gives it one, so those values are less sure.", "HSE06-D3(BJ)'s values are less sure, since the program warned of the starting surface, the surface with 1 py on its Co atom and the surface without its Co atom and 2 Cl (dispersion reference change).", "D3's coefficients for Co switch near these structures, by a step of about 0.05 eV for each such atom, so HSE06-D3(BJ)'s values, and any that build on them, are less sure."], "states": {"about": "All of these are r²SCAN+rVV10's, unless a key names another method. An atom's number is its place in the cell, and a bonded neighbour is any atom within about 1.3 times the sum of the covalent radii. Atoms' moments are Hirshfeld's. A slab's gap and edges are those of the whole thin slab at its k-points, surface states and underside included, so they aren't the material's own. Where a molecule has no bound empty level, its LUMO is a state of its box. The dipole is the whole cell's, and is positive where its positive end is on top. Numbers differ from state to state. Positions are those of the reacting atom, its ligands and their bonded neighbours, or of the atoms around a vacancy, with the vacuum along +z.", "each": [{"state": "the starting surface", "formula": "Co₂₅Cl₅₀", "other_starts_relaxed_by_dft_lie_higher_by_eV": [0.15], "bonded_neighbours_Å": {"Co73": "Cl74 2.19, Cl75 2.19, Cl63 2.30, Cl45 2.39"}, "bonds_that_tie_it_to_the_surface_Å": {"Co73": [2.19, 2.19, 2.3, 2.39]}, "bader_charges_e": {"Co73": 1.1}, "moments_muB": {"cell": 75.0, "Co73": 2.51, "sizes on the other Co": "2.62 to 2.64"}, "gap_eV": {"r²SCAN+rVV10": 1.24, "HSE06-D3(BJ)": 3.71}, "band_edges_from_the_vacuum_eV": {"r²SCAN+rVV10": {"highest_filled": -6.59, "lowest_empty": -5.35}, "HSE06-D3(BJ)": {"highest_filled": -7.79, "lowest_empty": -4.08}}, "dipole_e_Å": -0.15, "positions_Å": "Cl45 9.24 -4.32 13.93; Cl63 7.39 -1.58 14.16; Co73 8.33 -3.00 15.70; Cl74 10.11 -1.91 16.36; Cl75 6.64 -4.23 16.36"}, {"state": "the surface with 1 py on its Co atom", "formula": "Co₂₅C₅H₅NCl₅₀", "other_starts_relaxed_by_dft_lie_higher_by_eV": [0.0, 0.0, 0.28], "bonded_neighbours_Å": {"Co73": "N76 1.98, Cl56 2.23, Cl74 2.23, Cl63 2.29"}, "bonds_that_tie_it_to_the_surface_Å": {"Co73": [2.23, 2.23, 2.29]}, "ligands'_bonds_to_metal_atoms_Å": ["py: N76–Co73 1.98"], "rise_from_its_starting_place_Å": 0.35, "bader_charges_e": {"Co73": 1.18, "N76": -1.33, "sum over the ligands": 0.14}, "moments_muB": {"cell": 75.0, "Co73": 2.58, "sizes on the other Co": "2.61 to 2.64"}, "gap_eV": {"r²SCAN+rVV10": 1.46, "HSE06-D3(BJ)": 3.88}, "band_edges_from_the_vacuum_eV": {"r²SCAN+rVV10": {"highest_filled": -5.85, "lowest_empty": -4.38}, "HSE06-D3(BJ)": {"highest_filled": -6.89, "lowest_empty": -3.01}}, "dipole_e_Å": 0.61, "positions_Å": "Cl56 6.61 -3.71 16.31; Cl63 7.29 -1.43 13.78; Co73 7.46 -1.67 16.05; Cl74 9.67 -1.70 16.31; N76 6.44 -0.11 16.70; C77 5.10 -0.18 16.82; C78 4.32 0.94 17.05; C79 4.94 2.18 17.16; C80 6.32 2.25 17.03; C81 7.04 1.09 16.79; H82 4.66 -1.17 16.71; H83 3.25 0.83 17.14; H84 4.35 3.07 17.32; H85 6.84 3.20 17.09; H86 8.11 1.10 16.67"}, {"state": "pyridine", "formula": "C₅H₅N", "bader_charges_e": {"N1": -1.24}}, {"state": "the surface without its Co atom and 2 Cl", "formula": "Co₂₄Cl₄₈", "other_starts_relaxed_by_dft_lie_higher_by_eV": [1.27], "bonded_neighbours_Å": {"Cl62": "Co15 2.32, Co17 2.32", "Cl45": "Co7 2.42, Co17 2.49, Co15 2.49", "Co17": "Cl62 2.32, Cl63 2.32, Cl47 2.35, Cl49 2.49, Cl45 2.49", "Co15": "Cl62 2.32, Cl72 2.32, Cl44 2.35, Cl60 2.49, Cl45 2.49", "Cl72": "Co10 2.32, Co15 2.32", "Co10": "Cl61 2.32, Cl72 2.32, Cl58 2.35, Cl60 2.49, Cl59 2.49"}, "moments_muB": {"cell": 72.0, "sizes on the other Co": "2.62 to 2.64"}, "gap_eV": {"r²SCAN+rVV10": 1.56, "HSE06-D3(BJ)": 3.9}, "dipole_e_Å": 0.01, "positions_Å": "Co10 17.50 11.90 13.64; Co15 14.56 9.95 13.64; Co17 11.62 8.00 13.64; Cl45 14.06 7.51 13.74; Cl62 12.31 10.15 14.15; Cl72 15.25 12.10 14.15"}, {"state": "CoCl₂(py)", "formula": "CoC₅H₅NCl₂", "other_starts_relaxed_by_dft_lie_higher_by_eV": [0.0], "bonded_neighbours_Å": {"Co1": "N4 2.01, Cl2 2.12, Cl3 2.14"}, "bader_charges_e": {"Co1": 1.14, "Cl2": -0.63, "Cl3": -0.63, "N4": -1.33}, "moments_muB": {"molecule": 3.0, "Co1": 2.58, "Cl2": 0.18, "Cl3": 0.16}, "homo_lumo_gap_eV": {"r²SCAN+rVV10": 1.78, "HSE06-D3(BJ)": 4.15}, "positions_Å": "Co1 8.74 8.68 11.29; Cl2 9.10 10.16 12.77; Cl3 8.80 6.57 10.95; N4 8.12 9.49 9.56; C5 7.82 8.73 8.50; C6 7.39 9.28 7.30; C7 7.26 10.65 7.20; C8 7.57 11.44 8.30; C9 7.99 10.82 9.46; H10 7.94 7.66 8.63; H11 7.17 8.62 6.47; H12 6.93 11.11 6.27; H13 7.48 12.52 8.27; H14 8.24 11.39 10.35"}, {"state": "CoCl₂", "formula": "CoCl₂", "bonded_neighbours_Å": {"Co1": "Cl2 2.06, Cl3 2.06"}, "bader_charges_e": {"Co1": 1.06, "Cl3": -0.53}, "moments_muB": {"molecule": 3.0, "Co1": 2.58, "Cl2": 0.21, "Cl3": 0.21}}]}, "run_times": ["r²SCAN+rVV10 relaxation in our DFT code, with the learned potential PET-MAD choosing the steps, 11 runs (72 to 86 atoms): 349 to 1,624 s each on 16 vCPUs (AMD EPYC, AMD EPYC 9755).", "r²SCAN+rVV10 single point in our DFT code, with a search for lower electronic states, 11 runs (72 to 86 atoms): 265 to 727 s each on 16 vCPUs (AMD EPYC, AMD EPYC 9755, Intel Xeon).", "search for low forms with the learned potential PET-MAD and D3(BJ), 5 runs (72 to 86 atoms): 703 to 2,084 s each on 16 vCPUs (AMD EPYC, Intel Xeon).", "search for low forms with the learned potential PET-MAD and D3(BJ) (75 atoms): 936 s on 32 vCPUs (AMD EPYC).", "rev-vdW-DF2 single point in our DFT code, with a search for lower electronic states, 4 runs (72 to 86 atoms): 110 to 640 s each on 16 vCPUs (AMD EPYC, AMD EPYC 9755).", "RPBE single point in our DFT code, with a search for lower electronic states, 4 runs (72 to 86 atoms): 76 to 450 s each on 16 vCPUs (AMD EPYC, AMD EPYC 9755, Intel Xeon).", "HSE06-D3(BJ) single point in our DFT code, with a search for lower electronic states, 3 runs (72 to 75 atoms): 45 to 46 s each on one H100.", "ωB97M-V single point in our DFT code, with a search for lower electronic states, 2 runs (72 to 75 atoms): 138 to 149 s each on one H100.", "anneals by molecular dynamics, and relaxations with a learned potential, and not DFT, 3 runs (72 to 86 atoms): 70 to 110 s each on one shared H100.", "HSE06-D3(BJ) single point in our DFT code, with a search for lower electronic states (86 atoms): 4,511 s on 16 vCPUs (Intel Xeon).", "a run of our DFT code that needed more memory (86 atoms): 9,295 s on 16 vCPUs (Intel Xeon).", "ωB97M-V single point in our DFT code, with a search for lower electronic states (86 atoms): 3,989 s on 32 vCPUs (Intel Xeon).", "search for a molecule's low forms with the learned potential OrbMol-v2, 3 runs (3 to 14 atoms): 11 to 45 s each on 8 vCPUs (AMD EPYC, Intel Xeon).", "r²SCAN+rVV10 relaxation of a molecule in our DFT code, with the learned potential OrbMol-v2 choosing the steps, 4 runs (3 to 14 atoms): 84 to 568 s each on 16 vCPUs (AMD EPYC).", "r²SCAN+rVV10 single point of a molecule in our DFT code, with a search for lower electronic states, 2 runs (3 to 11 atoms): 74 to 79 s each on 8 vCPUs (AMD EPYC).", "rev-vdW-DF2 single point of a molecule in our DFT code, with a search for lower electronic states, 2 runs (3 to 11 atoms): 30 to 40 s each on 8 vCPUs (AMD EPYC).", "RPBE single point of a molecule in our DFT code, with a search for lower electronic states, 2 runs (3 to 11 atoms): 16 to 25 s each on 8 vCPUs (AMD EPYC).", "HSE06-D3(BJ) single point of a molecule in our DFT code, with a search for lower electronic states (11 atoms): 37 s on 8 vCPUs (AMD EPYC).", "ωB97M-V single point of a molecule in our DFT code, with a search for lower electronic states (11 atoms): 92 s on 8 vCPUs (AMD EPYC).", "ωB97M-V single point in our DFT code, with a search for lower electronic states (72 atoms): 126 s on one H200.", "r²SCAN+rVV10 single point of a molecule in our DFT code, with a search for lower electronic states, 2 runs (14 atoms): 213 to 214 s each on 16 vCPUs (AMD EPYC).", "rev-vdW-DF2 single point of a molecule in our DFT code, with a search for lower electronic states (14 atoms): 107 s on 16 vCPUs (AMD EPYC).", "RPBE single point of a molecule in our DFT code, with a search for lower electronic states (14 atoms): 73 s on 16 vCPUs (AMD EPYC).", "HSE06-D3(BJ) single point of a molecule in our DFT code, with a search for lower electronic states, 2 runs (3 to 14 atoms): 17 to 27 s each on one H200.", "ωB97M-V single point of a molecule in our DFT code, with a search for lower electronic states, 2 runs (3 to 14 atoms): 27 to 43 s each on one H200.", "r²SCAN+rVV10 single point of the bulk crystal in our DFT code, with a search for lower electronic states (3 atoms): 8 s on 16 vCPUs (AMD EPYC).", "rev-vdW-DF2 single point of the bulk crystal in our DFT code, with a search for lower electronic states (3 atoms): 6 s on 16 vCPUs (AMD EPYC).", "RPBE single point of the bulk crystal in our DFT code, with a search for lower electronic states (3 atoms): 6 s on 16 vCPUs (AMD EPYC).", "HSE06-D3(BJ) single point of the bulk crystal in our DFT code, with a search for lower electronic states (3 atoms): 100 s on 16 vCPUs (AMD EPYC).", "ωB97M-V single point of the bulk crystal in our DFT code, with a search for lower electronic states (3 atoms): 30 s on one H200."]}